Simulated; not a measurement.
{"title": "First ligand exchange, on hydroxylated α-Al₂O₃(0001), with 15.3 bridging OH per nm²: AlMe₂(OiPr) monomer binds at O–H and loses Me as CH₄", "sort": "first ligand exchange", "process": "Steps of this sort occur in a precursor's half-cycle of atomic layer deposition. These molecules and this surface are one of many combinations that were calculated for comparison, and need not be a working process.", "equation": "O–H* + AlMe₂(OiPr) → O–AlMe(OiPr)* + CH₄", "notation": "A star marks what is bound to the surface. Me is methyl and OiPr is isopropoxo. AlMe₂(OiPr) arrives as a monomer. Such compounds can form dimers or chains, and the energies leave out what it takes to part those.", "surface": "hydroxylated α-Al₂O₃(0001), with 15.3 bridging OH per nm²", "molecules": ["AlMe₂(OiPr), isopropoxodimethylaluminium (DMAI)", "CH₄, methane"], "series": [{"series": "on several surfaces: AlMe₂(OiPr) monomer binds at X–H and loses Me as CH₄", "what_changes": "the surface", "here": "hydroxylated α-Al₂O₃(0001), with 15.3 bridging OH per nm²"}, {"series": "on hydroxylated α-Al₂O₃(0001), with 15.3 bridging OH per nm²: a precursor of Al binds at O–H and loses Me as CH₄", "what_changes": "the rest of the precursor", "here": "AlMe₂(OiPr) monomer"}, {"series": "on hydroxylated α-Al₂O₃(0001), with 15.3 bridging OH per nm²: AlMe₂(OiPr) monomer binds at O–H and loses L as HL", "what_changes": "which ligand L reacts", "here": "Me"}, {"series": "on hydroxylated α-Al₂O₃(0001), with 15.3 bridging OH per nm²: AlMe₂(OiPr) monomer loses one Me after another, the first as it arrives from the gas", "what_changes": "the number of ligands already lost", "here": 0}], "method": {"slab": "The slab was cut from the bulk crystal, with 4 Al–O₃–Al layers, of which the lowest is held. Each outer Al was replaced by three H. Its back is bare and relaxed. The cell has r²SCAN+rVV10's own lattice constants. For this record DFT relaxed all but the 35 held atoms of the slab's 154 (Al₄₉H₂₁O₈₄), in a periodic cell of 12.58 by 12.58 Å at 120° (1.37 nm²) that is 25 Å high.", "dft": "Plane-wave PAW DFT in our DFT code, with a cutoff of 540 eV (around which the plane waves fade out), the Γ point alone, Gaussian smearing of 0.01 eV and a dipole correction. Each gas is one molecule in a box, at the same cutoff. Structures were converged on r²SCAN+rVV10's own forces, to 0.03 eV/Å unless a doubt says otherwise, by our optimiser, in which a learned potential only chooses the next point. Each energy is then a single point with a search for lower electronic states, magnetic ones included. The values in HSE06-D3(BJ), rev-vdW-DF2, RPBE and ωB97M-V are such single points on r²SCAN+rVV10's structures, and not those methods' own minima or saddles. RPBE has no dispersion term, so can put a state that dispersion binds, as it does a large adsorbed molecule, far too high.", "search": "Paths were searched with the potential PET-MAD (PET-MAD-S 1.6, learned from r²SCAN without spin), with D3(BJ) added. From 28 choices of reacting atoms it relaxed 212 poses with the bonds half made, tried to climb from 32 of them to saddles, and drove the bonds from 20 other starts, and found 51 paths, repeats included. The choices were of these sorts: at an OH bonded to two Al, with that group's own hydrogen; at an OH bonded to two Al, with the proton of a neighbour, an OH bonded to two Al; at an OH bonded to two Al, with that group's own hydrogen, from a start that also touches an OH bonded to two Al. A second learned potential made 192 further searches for saddles and relaxed 200 poses of the adsorbed gas. 8 of the lowest paths were then tried in DFT. The record gives one that runs downhill from the gas if there is one, and otherwise the lowest, preferring those without side reactions. Each saddle has a negative curvature in DFT, and was followed down on both sides. A lower path, or another reaction altogether, may exist. Any barrier between the gas and the path's start wasn't searched for in DFT.", "zero_point_terms": "They are harmonic, from the vibrations of 18 atoms at and around the reacting bonds, with all the others held. Each is for r²SCAN+rVV10's own states, and needn't suit a method whose value is between others. None is given for a value whose free molecule isn't wholly among those atoms.", "warnings": "The optimiser's points go through the program's interface for dynamics, which can warn of a trajectory's energy whenever the search jumps to an unrelated structure. A real change of electronic state at a given structure shows against its single point, and is then listed as a doubt."}, "known_errors": ["This sort of step missed our check against measurements. Against 4 measured apparent activation energies, of silanes with silica's OH and of water with Al–CH₃, with zero-point terms added, r²SCAN+rVV10 was off by 0.27 eV on average (31% of their mean size), and too low in 2. On the same structures the error was 0.26 eV (30%) in HSE06-D3(BJ), 0.28 eV (33%) in rev-vdW-DF2, 0.48 eV (56%) in RPBE. Of 5 differences over 0.3 eV between those cases, r²SCAN+rVV10 had the right sign in 3, and was off by 0.45 eV (55%) on average. One reference was measured in supercritical CO₂, and one is our slope through two measured rates. No barrier of a metal precursor, or on a nitride, was checked. As a rough test of energies, one molecule's ligand exchanges in r²SCAN+rVV10 released this share of a whole cycle's measured heat, which includes the film's condensation: 72% for Al₂O₃.", "In 97 random steps of this kind, searched with one potential, a second search with twice the tries found a path more than 0.1 eV lower, or one with no barrier, in 16, where barriers averaged 0.9 eV. Three slower ones hadn't ended, and neither search can find a mechanism that wasn't among its routes.", "On our structures, mostly of non-metals, VASP's single points repeated 133 of r²SCAN+rVV10's barriers to 0.008 eV on average (1% of their mean size), and 159 reaction energies to 0.012 eV (1%). A finer k-mesh moved such values by under 0.01 eV on average (under 1%), and by 0.17 eV at most.", "Energies are electronic ones, extrapolated to no smearing, with no zero-point, thermal or entropy terms and no spin–orbit coupling. They hold for this slab and coverage, and the slab's size wasn't varied for this case."], "reacting_bonds": {"site_and_mechanism": "at an OH bonded to two Al, with the proton of a neighbour, an OH bonded to two Al", "bonds_to_form": ["H144–C156", "Al155–O128"], "bonds_to_break": ["O124–H144", "Al155–C156"], "pairs_that_the_search_drew_together": ["H151–O124"], "bonds_free_to_break_or_stay": ["O128–H151"]}, "outcome": "Two saddles were found on the path.", "values": [{"quantity": "barrier", "definition": "The energy of saddle 2 less that of the adsorbed complex. It's the path's largest rise from a minimum to a later saddle. The path itself starts 0.03 eV above the latter, and no barrier between those two was calculated.", "eV": {"r²SCAN+rVV10": 0.76, "HSE06-D3(BJ)": 0.83, "rev-vdW-DF2": 0.73, "RPBE": 0.84, "ωB97M-V": 0.92}, "agreement": "The slab's 4 methods with dispersion span 0.19 eV, or 25% of r²SCAN+rVV10's value.", "zero_point_term_to_add_eV": {"r²SCAN+rVV10": -0.09}}, {"quantity": "saddle's energy from the gas", "definition": "The energy of saddle 2 less that of the reactants apart. It's negative where the saddle lies below the gas's level.", "eV": {"r²SCAN+rVV10": -1.47, "HSE06-D3(BJ)": -1.5, "rev-vdW-DF2": -1.26, "RPBE": 0.23, "ωB97M-V": -1.32}, "agreement": "The slab's 4 methods with dispersion agree on the sign, and span 0.24 eV, or 16% of r²SCAN+rVV10's value. RPBE, without dispersion, has the opposite sign to r²SCAN+rVV10."}, {"quantity": "reverse barrier", "definition": "The energy of saddle 2 less that of the path's end. It's the largest such rise on the way back from the path's end.", "eV": {"r²SCAN+rVV10": 1.3, "HSE06-D3(BJ)": 1.4, "rev-vdW-DF2": 1.33, "RPBE": 1.76, "ωB97M-V": 1.44}, "agreement": "The slab's 4 methods with dispersion span 0.14 eV, or 11% of r²SCAN+rVV10's value.", "zero_point_term_to_add_eV": {"r²SCAN+rVV10": -0.09}}, {"quantity": "adsorption energy", "definition": "The energy of the adsorbed complex less that of the reactants apart. It's negative where the gas binds, before it reacts. Only places near the reacting sites were searched.", "eV": {"r²SCAN+rVV10": -2.24, "HSE06-D3(BJ)": -2.33, "rev-vdW-DF2": -1.99, "RPBE": -0.61, "ωB97M-V": -2.24}, "agreement": "The slab's 4 methods with dispersion agree on the sign, and span 0.34 eV, or 15% of r²SCAN+rVV10's value. RPBE, without dispersion, has the same sign as r²SCAN+rVV10."}, {"quantity": "reaction energy", "definition": "The energy of the products apart less that of the reactants apart. It's negative where the step releases energy. The surface after was relaxed from this path's end, and may not be in its lowest form.", "eV": {"r²SCAN+rVV10": -2.61, "HSE06-D3(BJ)": -2.7, "rev-vdW-DF2": -2.43, "RPBE": -1.6, "ωB97M-V": -2.58}, "agreement": "The slab's 4 methods with dispersion agree on the sign, and span 0.27 eV, or 10% of r²SCAN+rVV10's value. RPBE, without dispersion, has the same sign as r²SCAN+rVV10."}, {"quantity": "reaction energy to the lowest product found", "definition": "The same equation's energy, to the lowest product of a separate search over sites and conformers, which a learned potential proposed and DFT relaxed. No path to that product was calculated. This case's series take this value. Its route or site, before it relaxed: with the Al set on three O of the face's, in a search over the places beside its anchor. In it O128 is bonded to Al155, Al109 and Al100; Al155 is bonded to O128, O167, O116, C156 and O124.", "eV": {"r²SCAN+rVV10": -3.12, "HSE06-D3(BJ)": -3.17, "rev-vdW-DF2": -2.87, "RPBE": -1.79, "ωB97M-V": -3.11}, "agreement": "The slab's 4 methods with dispersion agree on the sign, and span 0.30 eV, or 10% of r²SCAN+rVV10's value. RPBE, without dispersion, has the same sign as r²SCAN+rVV10."}, {"quantity": "reaction energy before anything leaves", "definition": "The energy of the path's end less that of the reactants apart.", "eV": {"r²SCAN+rVV10": -2.78, "HSE06-D3(BJ)": -2.9, "rev-vdW-DF2": -2.59, "RPBE": -1.53, "ωB97M-V": -2.76}, "agreement": "The slab's 4 methods with dispersion agree on the sign, and span 0.31 eV, or 11% of r²SCAN+rVV10's value. RPBE, without dispersion, has the same sign as r²SCAN+rVV10."}, {"quantity": "desorption energy of what leaves", "definition": "The energy of the products apart less that of the path's end. It includes the surface's relaxation afterwards, and no barrier to it was searched for.", "eV": {"r²SCAN+rVV10": 0.16, "HSE06-D3(BJ)": 0.2, "rev-vdW-DF2": 0.16, "RPBE": -0.07, "ωB97M-V": 0.18}, "agreement": "The slab's 4 methods with dispersion agree on the sign, and span 0.04 eV, or 25% of r²SCAN+rVV10's value. RPBE, without dispersion, has the opposite sign to r²SCAN+rVV10.", "zero_point_term_to_add_eV": {"r²SCAN+rVV10": -0.04}}], "rate_constants": {"about": "log₁₀ of rates in s⁻¹ over one saddle at one site, by harmonic transition-state theory. Each takes its method's energies, and r²SCAN+rVV10's quantum vibrations of the atoms that the zero-point terms cover, with those under 50 cm⁻¹ raised to that. The spread is that of the methods with dispersion. It isn't the whole error, since tunnelling, other paths, anharmonic motion and the other atoms' entropy are left out. None is given where a barrier is too low for the theory, or from a molecule that the method binds by under 3kT. They haven't been checked against measurements, and aren't rates of growth or etching.", "tables": [{"of": "From the adsorbed complex over saddle 2. The molecule can desorb instead, so this doesn't rank gases by how readily they react.", "rates": [{"celsius": 100, "log10_per_second": {"r²SCAN+rVV10": 3.4, "HSE06-D3(BJ)": 2.5, "rev-vdW-DF2": 3.8, "RPBE": 2.4, "ωB97M-V": 1.3}, "spread_in_decades": 2.5}, {"celsius": 200, "log10_per_second": {"r²SCAN+rVV10": 5.3, "HSE06-D3(BJ)": 4.6, "rev-vdW-DF2": 5.6, "RPBE": 4.5, "ωB97M-V": 3.6}, "spread_in_decades": 2.0}, {"celsius": 300, "log10_per_second": {"r²SCAN+rVV10": 6.5, "HSE06-D3(BJ)": 5.9, "rev-vdW-DF2": 6.8, "RPBE": 5.9, "ωB97M-V": 5.2}, "spread_in_decades": 1.6}, {"celsius": 400, "log10_per_second": {"r²SCAN+rVV10": 7.4, "HSE06-D3(BJ)": 6.9, "rev-vdW-DF2": 7.6, "RPBE": 6.8, "ωB97M-V": 6.2}, "spread_in_decades": 1.4}]}, {"of": "Backwards from the path's end over saddle 2. The molecule can desorb instead, so this doesn't rank gases by how readily they react.", "rates": [{"celsius": 100, "log10_per_second": {"r²SCAN+rVV10": -5.3, "HSE06-D3(BJ)": -6.6, "rev-vdW-DF2": -5.7, "RPBE": null, "ωB97M-V": -7.2}, "spread_in_decades": 1.9}, {"celsius": 200, "log10_per_second": {"r²SCAN+rVV10": null, "HSE06-D3(BJ)": -3.0, "rev-vdW-DF2": null, "RPBE": null, "ωB97M-V": -3.4}}, {"celsius": 300, "log10_per_second": {"r²SCAN+rVV10": null, "HSE06-D3(BJ)": -0.6, "rev-vdW-DF2": null, "RPBE": null, "ωB97M-V": null}}]}]}, "states": {"about": "All of these are r²SCAN+rVV10's, unless a key names another method. An atom's number is its place in the cell, and a bonded neighbour is any atom within about 1.3 times the sum of the covalent radii, which at a saddle can be a mere contact. Energies count from the surface before the step, with any arriving gas far away. An imaginary wavenumber is from DFT's curvature along a direction that the optimiser's model gave, so its size is a lower limit. Stiff vibrations are the harmonic ones above 1300 cm⁻¹, of the atoms around the reacting bonds alone. A slab's gap and edges are those of the whole thin slab at its k-points, surface states and underside included, so they aren't the material's own. Where a molecule has no bound empty level, its LUMO is a state of its box. The dipole is the whole cell's, and is positive where its positive end is on top.", "in_order": [{"state": "the surface before the step", "is": "a minimum", "lengths_Å": {"O124–H144": 0.96, "H151–O124": 2.08, "O128–H151": 0.97}, "stiff_vibrations_per_cm": [3614, 3893], "bonded_neighbours_Å": {"O124": "H144 0.96, Al110 1.82, Al103 1.93", "O128": "H151 0.97, Al109 1.82, Al100 1.93", "H144": "O124 0.96", "H151": "O128 0.97"}, "bader_charges_e": {"O124": -1.44, "O128": -1.5, "H144": 0.57, "H151": 0.62}, "gap_eV": {"r²SCAN+rVV10": 5.0, "HSE06-D3(BJ)": 5.69}, "band_edges_from_the_vacuum_eV": {"r²SCAN+rVV10": {"highest_filled": -5.57, "lowest_empty": -0.57}, "HSE06-D3(BJ)": {"highest_filled": -6.32, "lowest_empty": -0.63}}, "dipole_e_Å": 0.84}, {"state": "the arriving gas", "is": "a molecule of AlC₅H₁₃O", "lengths_Å": {"Al155–C156": 1.94}, "bonded_neighbours_Å": {"Al155": "O167 1.70, C156 1.94, C160 1.95", "C156": "H158 1.09, H159 1.09, H157 1.09, Al155 1.94"}, "bader_charges_e": {"Al155": 2.4, "C156": -0.76}, "homo_lumo_gap_eV": {"r²SCAN+rVV10": 5.97, "HSE06-D3(BJ)": 6.39}}, {"state": "the adsorbed complex", "is": "a minimum off the path, the lowest that was found with the gas whole, which may lie at another site", "energy_eV": -2.24, "lengths_Å": {"Al155–C156": 1.98, "Al155–O128": 1.89, "O167–H135": 1.68}, "bonded_neighbours_Å": {"O128": "H151 0.99, Al155 1.89, Al109 1.90, Al100 2.21", "H135": "O114 0.98", "Al155": "O167 1.77, O128 1.89, C160 1.98, C156 1.98", "C156": "H157 1.10, H159 1.10, H158 1.10, Al155 1.98", "O167": "C165 1.42, Al155 1.77"}, "bader_charges_e": {"O128": -1.55, "H135": 0.63, "Al155": 2.48, "C156": -0.7, "O167": -1.39, "sum over the atoms from the gas": 0.06}, "gap_eV": {"r²SCAN+rVV10": 4.99, "HSE06-D3(BJ)": 5.56}, "dipole_e_Å": 0.48}, {"state": "the path's start", "is": "a minimum", "energy_eV": -2.2, "lengths_Å": {"H144–C156": 2.28, "Al155–O128": 1.89, "O124–H144": 0.96, "Al155–C156": 1.98, "H151–O124": 2.02, "O128–H151": 0.99}}, {"state": "saddle 1", "is": "a saddle", "energy_eV": -1.7, "lengths_Å": {"H144–C156": 2.11, "Al155–O128": 1.83, "O124–H144": 0.97, "Al155–C156": 2.0, "H151–O124": 1.14, "O128–H151": 1.4}, "angles_deg": {"O124–H144–C156": 139, "Al155–C156–H144": 91, "C156–Al155–O128": 114, "H151–O128–Al155": 96}, "imaginary_wavenumber_per_cm": 447, "bonded_neighbours_Å": {"O124": "H144 0.97, H151 1.14, Al110 1.90, Al103 2.14", "O128": "Al155 1.83, Al109 1.86, Al100 2.03", "H144": "O124 0.97", "H151": "O124 1.14", "Al155": "O167 1.78, O128 1.83, C160 1.99, C156 2.00", "C156": "H159 1.10, H157 1.10, H158 1.10, Al155 2.00"}, "bader_charges_e": {"O124": -1.39, "O128": -1.65, "H144": 0.62, "H151": 0.64, "Al155": 2.48, "C156": -0.69}, "gap_eV": {"r²SCAN+rVV10": 4.84, "HSE06-D3(BJ)": 5.41}, "dipole_e_Å": 0.42}, {"state": "intermediate 1", "is": "a minimum", "energy_eV": -1.72, "lengths_Å": {"H144–C156": 2.08, "Al155–O128": 1.8, "O124–H144": 0.97, "Al155–C156": 2.01, "H151–O124": 1.03, "O128–H151": 1.7}}, {"state": "saddle 2", "is": "a saddle", "energy_eV": -1.47, "lengths_Å": {"H144–C156": 1.41, "Al155–O128": 1.75, "O124–H144": 1.2, "Al155–C156": 2.15, "H151–O124": 0.98, "O128–H151": 2.05}, "angles_deg": {"O124–H144–C156": 171, "Al155–C156–H144": 75, "C156–Al155–O128": 121, "H151–O128–Al155": 90}, "imaginary_wavenumber_per_cm": 845, "bonded_neighbours_Å": {"O124": "H151 0.98, H144 1.20, Al110 1.89, Al103 2.04", "O128": "Al155 1.75, Al109 1.81, Al100 1.94", "H144": "O124 1.20", "H151": "O124 0.98", "Al155": "O128 1.75, O167 1.77, C160 1.97, C156 2.15", "C156": "H159 1.09, H158 1.10, H157 1.10, Al155 2.15"}, "bader_charges_e": {"O124": -1.4, "O128": -1.71, "H144": 0.5, "H151": 0.64, "Al155": 2.5, "C156": -0.64}, "gap_eV": {"r²SCAN+rVV10": 5.12, "HSE06-D3(BJ)": 5.8}, "dipole_e_Å": 0.65}, {"state": "the path's end", "is": "a minimum", "energy_eV": -2.78, "lengths_Å": {"H144–C156": 1.09, "Al155–O128": 1.75, "O124–H144": 2.39, "Al155–C156": 4.15, "H151–O124": 0.97, "O128–H151": 2.16}, "bonded_neighbours_Å": {"O124": "H151 0.97, Al110 1.81, Al103 1.89", "O128": "Al155 1.75, Al109 1.80, Al100 1.90", "H144": "C156 1.09", "H151": "O124 0.97", "Al155": "O167 1.75, O128 1.75, O113 1.88, C160 1.97", "C156": "H157 1.09, H159 1.09, H144 1.09, H158 1.09"}, "bader_charges_e": {"O124": -1.5, "O128": -1.71, "H144": 0.05, "H151": 0.63, "Al155": 2.52, "C156": -0.01}, "gap_eV": {"r²SCAN+rVV10": 5.23, "HSE06-D3(BJ)": 5.94}, "dipole_e_Å": 0.47, "other_bonds_since_the_reactants": "O113–Al155 formed, and Al99–O113 parted"}, {"state": "the surface after the step", "is": "a minimum", "lengths_Å": {"Al155–O128": 1.75, "H151–O124": 0.97, "O128–H151": 2.19}, "stiff_vibrations_per_cm": [1450, 1467, 2994, 3053, 3062, 3648], "bonded_neighbours_Å": {"O124": "H151 0.97, Al110 1.81, Al103 1.89", "O128": "Al155 1.75, Al109 1.80, Al100 1.90", "H151": "O124 0.97", "Al155": "O167 1.75, O128 1.75, O113 1.87, C160 1.97"}, "bader_charges_e": {"O124": -1.5, "O128": -1.71, "H151": 0.63, "Al155": 2.52}, "gap_eV": {"r²SCAN+rVV10": 5.24, "HSE06-D3(BJ)": 5.94}, "band_edges_from_the_vacuum_eV": {"r²SCAN+rVV10": {"highest_filled": -5.99, "lowest_empty": -0.75}, "HSE06-D3(BJ)": {"highest_filled": -6.76, "lowest_empty": -0.82}}, "dipole_e_Å": 0.51, "other_bonds_since_the_reactants": "O113–Al155 formed, and Al99–O113 parted"}, {"state": "the leaving gas", "is": "a molecule of CH₄", "lengths_Å": {"H144–C156": 1.09}, "bonded_neighbours_Å": {"H144": "C156 1.09", "C156": "H157 1.09, H159 1.09, H158 1.09, H144 1.09"}, "bader_charges_e": {"H144": -0.01, "C156": 0.02}, "homo_lumo_gap_eV": {"r²SCAN+rVV10": 9.74, "HSE06-D3(BJ)": 10.18}}]}, "structures": {"about": "Positions in Å of the reacting groups and the atoms that hold them, with the vacuum along +z. The slab is periodic in its plane, so two bonded atoms may be printed a cell apart. The minima and saddles are r²SCAN+rVV10's.", "the path's start": "Al100 1.73 5.20 11.34; Al103 5.40 8.30 11.39; Al109 3.60 3.11 11.71; Al110 2.68 7.78 11.74; O113 2.46 2.02 12.61; O124 4.23 7.30 12.53; O128 3.31 4.66 12.79; H144 4.41 7.41 13.47; H151 4.04 5.30 12.58; Al155 3.25 4.70 14.67; C156 4.29 6.22 15.41; H157 4.39 6.08 16.49; H158 3.79 7.19 15.29; H159 5.31 6.34 15.03; C160 3.86 3.02 15.52; H161 4.95 2.93 15.54; H162 3.47 2.05 15.20; H163 3.58 3.10 16.58; C164 -0.52 4.49 15.95; C165 0.76 5.32 16.00; C166 0.45 6.80 16.08; O167 1.52 5.05 14.84; H168 -1.11 4.62 16.86; H169 -0.28 3.43 15.84; H170 -1.12 4.81 15.09; H171 1.33 5.03 16.89; H172 1.37 7.39 16.09; H173 -0.13 7.09 15.20; H174 -0.13 7.04 16.97", "saddle 1": "Al100 1.75 5.18 11.40; Al103 5.43 8.29 11.32; Al109 3.59 3.20 11.74; Al110 2.62 7.79 11.70; O113 2.45 2.05 12.60; O124 4.16 7.09 12.56; O128 3.26 4.76 12.70; H144 4.37 7.26 13.49; H151 3.94 5.98 12.54; Al155 3.26 4.76 14.53; C156 4.27 6.28 15.35; H157 4.30 6.09 16.44; H158 3.80 7.27 15.27; H159 5.32 6.39 15.06; C160 3.91 3.11 15.44; H161 5.01 3.09 15.51; H162 3.60 2.11 15.12; H163 3.57 3.20 16.48; C164 -0.39 4.45 16.07; C165 0.84 5.35 16.02; C166 0.46 6.82 16.10; O167 1.54 5.11 14.81; H168 -0.93 4.56 17.01; H169 -0.09 3.41 15.95; H170 -1.06 4.73 15.25; H171 1.49 5.11 16.88; H172 1.34 7.45 16.05; H173 -0.20 7.06 15.26; H174 -0.07 7.04 17.03", "saddle 2": "Al100 1.78 5.17 11.43; Al103 5.42 8.32 11.35; Al109 3.57 3.17 11.75; Al110 2.64 7.79 11.70; O113 2.45 2.00 12.62; O124 4.21 7.22 12.57; O128 3.18 4.67 12.67; H144 4.13 6.95 13.74; H151 4.37 6.29 12.31; Al155 3.31 4.96 14.39; C156 4.24 6.75 15.14; H157 3.76 6.36 16.05; H158 3.98 7.82 15.18; H159 5.32 6.66 15.28; C160 4.25 3.61 15.48; H161 5.35 3.68 15.43; H162 3.99 2.57 15.25; H163 4.01 3.76 16.54; C164 -0.26 4.69 16.20; C165 0.95 5.60 16.04; C166 0.54 7.06 15.98; O167 1.62 5.25 14.85; H168 -0.80 4.90 17.13; H169 0.05 3.64 16.21; H170 -0.94 4.85 15.36; H171 1.63 5.45 16.90; H172 1.40 7.71 15.83; H173 -0.15 7.20 15.14; H174 0.03 7.37 16.90", "the path's end": "Al100 1.80 5.18 11.44; Al103 5.39 8.30 11.42; Al109 3.62 3.18 11.71; Al110 2.69 7.78 11.76; O113 2.63 2.28 13.19; O124 4.24 7.37 12.60; O128 3.17 4.65 12.66; H144 4.43 7.26 14.98; H151 4.41 6.42 12.68; Al155 2.90 3.84 14.19; C156 4.57 7.16 16.06; H157 3.91 6.37 16.44; H158 4.33 8.10 16.55; H159 5.60 6.89 16.28; C160 4.33 3.48 15.50; H161 5.17 4.17 15.38; H162 4.73 2.46 15.46; H163 3.98 3.63 16.53; C164 -0.35 3.82 16.13; C165 0.90 4.70 16.17; C166 0.55 6.14 16.51; O167 1.54 4.67 14.91; H168 -0.83 3.77 17.10; H169 -0.09 2.81 15.81; H170 -1.06 4.25 15.41; H171 1.59 4.31 16.93; H172 1.45 6.76 16.53; H173 -0.12 6.53 15.74; H174 0.06 6.21 17.48"}, "run_times": ["search for the step's paths with the learned potential PET-MAD and D3(BJ) (174 atoms): 4,851 s on 16 vCPUs (Intel Xeon).", "first guesses at the step's saddles with the learned potential PET-MAD and D3(BJ) (174 atoms): 635 s on 16 vCPUs (AMD EPYC).", "searches for saddles and their ends with a learned potential, and not DFT, 3 runs (174 atoms): 34 to 206 s each on one shared H100.", "turning groups about their bonds, with no energies: 3 s on 4 vCPUs (Intel Xeon).", "relaxations with a learned potential, and not DFT, 2 runs (169 to 174 atoms): 53 to 55 s each on one shared H100.", "checks of the proposed structures with the learned potential PET-MAD and D3(BJ), 2 runs (174 atoms): 67 to 612 s each on 8 vCPUs (AMD EPYC).", "r²SCAN+rVV10 relaxation in our DFT code, with the learned potential PET-MAD choosing the steps, 12 runs (154 to 174 atoms): 34 to 133 s each on 16 vCPUs (AMD EPYC, Intel Xeon).", "r²SCAN+rVV10 single point in our DFT code, with a search for lower electronic states, 17 runs (154 to 174 atoms): 43 to 152 s each on 16 vCPUs (AMD EPYC, Intel Xeon).", "r²SCAN+rVV10 relaxation of a molecule in our DFT code, with the learned potential PET-MAD choosing the steps, 3 runs (5 to 20 atoms): 15 to 46 s each on 8 vCPUs (AMD EPYC).", "r²SCAN+rVV10 single point of a molecule in our DFT code, with a search for lower electronic states, 3 runs (5 to 20 atoms): 17 to 35 s each on 8 vCPUs (AMD EPYC).", "r²SCAN+rVV10 search for saddles and their ends in our DFT code, with the learned potential PET-MAD choosing the steps, 3 runs (174 atoms): 478 to 988 s each on 16 vCPUs (AMD EPYC).", "search for the lowest product with the learned potential PET-MAD and D3(BJ) (174 atoms): 775 s on 16 vCPUs (AMD EPYC).", "relaxations with the learned potential PET-MAD and D3(BJ) (169 atoms): 256 s on 16 vCPUs (Intel Xeon).", "rev-vdW-DF2 single point in our DFT code, with a search for lower electronic states, 2 runs (154 to 169 atoms): 30 to 108 s each on 16 vCPUs (AMD EPYC, Intel Xeon).", "RPBE single point in our DFT code, with a search for lower electronic states, 2 runs (154 to 169 atoms): 27 to 59 s each on 16 vCPUs (AMD EPYC, Intel Xeon).", "HSE06-D3(BJ) single point in our DFT code, with a search for lower electronic states, 2 runs (154 to 169 atoms): 18 s each on one H100.", "ωB97M-V single point in our DFT code, with a search for lower electronic states (169 atoms): 28 s on one H100.", "rev-vdW-DF2 single point of a molecule in our DFT code, with a search for lower electronic states, 2 runs (5 to 20 atoms): 11 to 29 s each on 8 vCPUs (AMD EPYC).", "RPBE single point of a molecule in our DFT code, with a search for lower electronic states, 2 runs (5 to 20 atoms): 7 to 18 s each on 8 vCPUs (AMD EPYC).", "HSE06-D3(BJ) single point of a molecule in our DFT code, with a search for lower electronic states (20 atoms): 15 s on one H200.", "ωB97M-V single point of a molecule in our DFT code, with a search for lower electronic states (20 atoms): 18 s on one H200.", "HSE06-D3(BJ) single point of a molecule in our DFT code, with a search for lower electronic states (5 atoms): 12 s on 8 vCPUs (AMD EPYC).", "ωB97M-V single point of a molecule in our DFT code, with a search for lower electronic states (5 atoms): 30 s on 8 vCPUs (AMD EPYC).", "ωB97M-V single point in our DFT code, with a search for lower electronic states (154 atoms): 21 s on one H200.", "rev-vdW-DF2 single points on 5 structures in our DFT code, with a search for lower electronic states (174 atoms): 336 s on 16 vCPUs (AMD EPYC).", "RPBE single points on 5 structures in our DFT code, with a search for lower electronic states (174 atoms): 165 s on 16 vCPUs (AMD EPYC).", "HSE06-D3(BJ) single points on 5 structures in our DFT code, with a search for lower electronic states (174 atoms): 92 s on one H200.", "ωB97M-V single points on 5 structures in our DFT code, with a search for lower electronic states (174 atoms): 147 s on one H200.", "r²SCAN+rVV10 force constants by finite differences in our DFT code, 6 runs (154 to 174 atoms): 337 to 1,096 s each on 16 vCPUs (AMD EPYC).", "r²SCAN+rVV10 force constants by finite differences in our DFT code, 2 runs (5 to 20 atoms): 54 to 292 s each on 8 vCPUs (AMD EPYC)."]}